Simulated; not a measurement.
{"formula": "AcFe2I8", "space_group": "Cm", "property": "relaxed structure and formation energy", "method": {"name": "r²SCAN+U+rVV10 (U = 2.5 eV on Fe)", "program": "our DFT code", "known_error": "On oxides and halides with a U in our tests, it missed measured formation enthalpies by 0.03 eV per atom and volumes by 2% on average."}, "notes": ["A learned potential took the relaxation's first steps, and DFT finished it. No distortion of lower symmetry was looked for, except any that an order of spins or orbitals brings, so the crystal may be unstable against one.", "The values with spin–orbit coupling rest on a further run, with no atom moved and the spins started along c. All the others leave it out. In our tests on six compounds, our DFT code and VASP differed by 0.01 eV per atom on average in the coupling's effect on the formation energy.", "The hull is built from a list of measured and predicted phases of these elements, in the same method. Most of those were relaxed by a learned potential and then loosely by DFT, which in a few left the potential's cell as it was.", "The energies of the metals with a U, and of O₂, F₂ and Cl₂, each have a shift that is fitted to measured formation enthalpies.", "A label such as Fe1 counts that element's sites, in the structure's order.", "The formation energy is relative to Fe's fitted energy, fcc Ac and solid I₂.", "Our list of phases has no other structure of this formula, so none was compared.", "Actinium has no stable isotope, so this crystal is radioactive.", "Its gap is called direct or indirect in the zone of the magnetic cell, which is twice as large as the crystal's primitive cell and folds its bands.", "In our tests on five chlorides and bromides, the gap in r²SCAN with a U was up to 1.5 eV too narrow.", "With spin–orbit coupling a gap in r²SCAN+U+rVV10 is usually too narrow, so it needn't be nearer the real one than the gap without.", "r²SCAN+U+rVV10 can choose the wrong magnetic order, or give one to a crystal that really has none.", "With a U, an order of the d orbitals can distort a crystal far more than it really does."], "caution": "Some of these results are doubtful; see the notes after them.", "values": {"formation_energy_eV_per_atom": -0.778, "energy_above_hull_meV_per_atom": 129, "band_gap_eV": 0.95, "gap_is_direct": false, "least_direct_gap_eV": 1.05, "density_g_per_cm3": 4.75, "volume_Å3_per_atom": 43.06, "magnetic_order": "antiferromagnetic", "kind_of_order_is_decided_in_this_method": true, "net_moment_μB_per_formula_unit": 0.0, "formation_energy_with_spin_orbit_eV_per_atom": -0.764, "band_gap_with_spin_orbit_eV": 0.82, "dimensions_of_bonding": 1, "is_polar": true, "nearest_neighbours_Å": {"Fe–I": 2.5, "Ac–I": 3.19}, "neighbours": {"Fe1": "4 I (1 at 2.56, 1 at 2.69 and 2 at 2.72 Å) [FeI₄ tetrahedron, angles 105 to 114°]", "Fe2": "4 I (1 at 2.50, 1 at 2.58 and 2 at 2.60 Å) [FeI₄ tetrahedron]", "Ac": "6 I at 3.19 to 3.35 Å [AcI₆ octahedron, angles 77 to 99°]", "I1, I2, I5 and I6": "1 Fe at 2.58 to 2.72 Å and 1 Ac at 3.19 to 3.35 Å", "I3 and I4": "1 Fe at 2.50 to 2.56 Å"}, "shortest_distances_of_other_pairs_Å": {"Fe–Ac": 3.84}, "lowest_mixture_of_other_formulas": [{"formula": "FeI2", "space_group": "C2/m", "share_of_atoms": 0.545, "formation_energy_eV_per_atom": -0.431, "structure_is_from": "the Materials Project"}, {"formula": "AcI3", "space_group": "P6_3/m", "share_of_atoms": 0.364, "formation_energy_eV_per_atom": -1.845, "structure_is_by_analogy": true}, {"formula": "I2", "share_of_atoms": 0.091}], "energy_above_that_mixture_meV_per_atom": 129}, "structure": {"cell": {"a": 15.33, "b": 8.598, "c": 7.203, "beta": 93.9}, "sites": [["Fe", "2a", 0, 0, 0], ["Fe", "2a", 0.3636, 0, 0.2633], ["Ac", "2a", 0.1781, 0, 0.6505], ["I", "2a", 0.004, 0, 0.3737], ["I", "2a", 0.3683, 0, 0.9052], ["I", "2a", 0.5175, 0, 0.4012], ["I", "2a", 0.8415, 0, 0.8625], ["I", "4b", 0.094, 0.2531, 0.9085], ["I", "4b", 0.2783, 0.242, 0.3698]], "relaxed_in": "r²SCAN+U+rVV10 (U = 2.5 eV on Fe)", "before_relaxation": {"source": "a calculated one from the Alexandria database", "space_group": "C2/m", "cell": {"a": 13.994, "b": 11.484, "c": 7.292, "beta": 95.63}, "sites": [["Fe", "4i", 0.1981, 0, 0.6514], ["Ac", "2a", 0, 0, 0], ["I", "4i", 0.1976, 0, 0.2916], ["I", "4i", 0.3684, 0, 0.7917], ["I", "8j", 0.1072, 0.1872, 0.7515]]}}, "notes_on_the_results": {"notes": ["The crystal's relaxation began in space group C2/m with 11 atoms in the primitive cell, and didn't keep that symmetry.", "Through its 4 I, each Fe shares an edge with 1 Ac, and a corner with 1 Ac. Through its 6 I, Ac shares edges with 2 Fe, and corners with 2 Fe.", "The strongest bonds, judged by their lengths, form chains, and the shortest contact between those is I–I at 4.06 Å.", "Occupations of the d shells' natural orbitals, out of 1 for each spin, with U = 2.5 eV on Fe: Fe2, majority 1.00 × 5 and minority 0.35, 0.32, 0.26, 0.14, 0.10; Fe1, majority 1.00 × 4, 0.99 and minority 0.97, 0.13, 0.11, 0.09, 0.04.", "The electrons with a U may settle in several states, and this is the lowest that a search found in this cell. The orbitals with a U have less symmetry than the starting structure, and the atoms were free to follow.", "Its band edges weren't searched for again with spin–orbit coupling, so its gap with that may be too wide."]}, "run_times": {"relaxation_and_ground_state": ["The learned potential PET-OMat, first guess at the structure, which DFT may not use (11 atoms): 10 s on 4 vCPUs (AMD EPYC).", "Our DFT code, r²SCAN+U+rVV10 single point, 6 runs (11 atoms): from 89 s to 3.0 min (both of those: 24 k-points, spin-polarised) on 4 vCPUs (AMD EPYC), summing to 12 min.", "Our DFT code, r²SCAN+U+rVV10 single point, 24 runs (spin-polarised): from 23 s (11 atoms, 48 k-points, light settings) to 8.8 min (22 atoms, 24 k-points, light settings) on 16 vCPUs, summing to 29 min.", "Our DFT code, r²SCAN+U+rVV10 search for the lowest filling of the orbitals, 3 runs (spin-polarised, light settings): from 61 s (22 atoms, 4 k-points) to 6.5 min (11 atoms, 6 k-points) on 4 vCPUs (AMD EPYC), summing to 12 min.", "Our DFT code, r²SCAN+U+rVV10 relaxation, 7 runs (spin-polarised): from 1.7 min (11 atoms, 48 k-points, 2 steps) to 34 min (11 atoms, 30 k-points, 26 steps) on 16 vCPUs, summing to 56 min.", "Our DFT code, r²SCAN+U+rVV10 single point with band energies, 3 runs (22 atoms, spin-polarised): from 3.7 min (18 k-points, bands at 11 k-points) to 13 min (48 k-points, bands at 55 k-points) on 16 vCPUs (Intel Xeon), summing to 26 min.", "Our DFT code, r²SCAN+U+rVV10+SOC single point with band energies (22 atoms, 18 k-points, bands at 11 k-points): 6.8 min on 32 vCPUs (AMD EPYC).", "Together these used 35 vCPU-hours."]}}